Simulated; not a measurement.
{"formula": "CsK(H6TeO6)(SO4)", "space_group": "P2_1/c", "property": "band gap under pressure", "method": {"name": "r²SCAN, from cells of slightly less and more volume with the shape and atoms relaxed, at 0 K", "program": "dft", "known_error": "In our tests of r²SCAN on nine mostly stiff crystals without moments, the gap's dE/d ln V was on average 1.0 eV from the measured one and its dE/dP 7 meV per GPa, though a soft crystal's error per GPa can be many times that."}, "notes": ["The slopes leave out spin–orbit coupling, which can change them.", "The remaining notes are on the crystal's structure and ground state.", "The gap in r²SCAN is typically 20 to 30% too narrow, by our tests."], "values": {"gap_slope_with_pressure_meV_per_GPa": 150, "gap_slope_with_log_volume_eV": -4.29, "least_direct_gap_slope_with_log_volume_eV": -4.36, "hydrostatic_bulk_modulus_GPa": 28.5}, "structure": {"cell": {"a": 12.594, "b": 6.574, "c": 15.12, "beta": 126.33}, "sites": [["Cs", "4e", 0.002, 0.2215, 0.1361], ["K", "4e", 0.4673, 0.2081, 0.3489], ["H", "4e", 0.0512, 0.2362, 0.4305], ["H", "4e", 0.2509, 0.5155, 0.8824], ["H", "4e", 0.2541, 0.036, 0.8677], ["H", "4e", 0.2942, 0.5631, 0.6078], ["H", "4e", 0.3115, 0.5186, 0.1416], ["H", "4e", 0.476, 0.7007, 0.4119], ["Te", "4e", 0.2891, 0.2421, 0.5167], ["S", "4e", 0.2238, 0.7474, 0.2292], ["O", "4e", 0.091, 0.7005, 0.1982], ["O", "4e", 0.1296, 0.2422, 0.007], ["O", "4e", 0.1963, 0.115, 0.8789], ["O", "4e", 0.2243, 0.7335, 0.1311], ["O", "4e", 0.2371, 0.5144, 0.9404], ["O", "4e", 0.2632, 0.5445, 0.7753], ["O", "4e", 0.3202, 0.5971, 0.3129], ["O", "4e", 0.358, 0.0131, 0.1028], ["O", "4e", 0.3709, 0.0925, 0.6519], ["O", "4e", 0.4469, 0.2304, 0.5238]], "relaxed_in": "r²SCAN", "starting_structure": "a calculated one from the Materials Project"}, "ground_state": {"method": "r²SCAN", "program": "dft", "energy_above_hull_meV_per_atom": 0, "band_gap_eV": 4.35, "band_gap_with_spin_orbit_eV": 4.35, "magnetic_order": "none"}, "notes_on_the_results": {"notes": ["With 2% less and more volume (steps of 0.02 in ln V), and the shape and atoms relaxed, the pressure changes by +0.61 and −0.53 GPa, which is a bulk modulus of 28.5 GPa. Each 1% of volume changes a by 0.23%, b by 0.52% and c by 0.20%, and the angles too.", "The r²SCAN gap changes by +86 meV when squeezed and by −86 meV when stretched, so dE/d ln V is −4.29 eV and dE/dP is 150.4 meV per GPa.", "The least direct gap changes by +88 meV when squeezed and by −86 meV when stretched, so its dE/d ln V is −4.36 eV and its dE/dP is 152.8 meV per GPa.", "The remaining notes are on the crystal's structure and ground state.", "The crystal's relaxation began in space group Pc with 80 atoms in the primitive cell, and ended within 0.03 Å of the higher symmetry of space group P2_1/c."]}, "run_times": {"this_property": ["r²SCAN relaxation in a fixed cell, 9 runs (80 atoms, 36 k-points): from 25 s (1 step) to 4.7 min (9 steps) on 16 vCPUs, summing to 23 min.", "r²SCAN single point with band energies, 3 runs (80 atoms, 12 k-points): from 32 s (bands at 41 k-points) to 1.7 min (bands at 40 k-points) on 16 vCPUs, summing to 3.0 min.", "Together these used 7.0 vCPU-hours."]}}